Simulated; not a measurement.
{"formula": "BaCoIrO6", "space_group": "P312", "property": "a calculation that gave no result", "of": {"calculation": "harmonic phonons", "settings": {"functional": "r2SCAN+U", "listed": true}}, "method": {"name": "harmonic phonons, for the crystal as relaxed in r²SCAN+U (U = 2.3 eV on Co)", "program": "dft"}, "notes": ["The remaining notes are on the crystal's structure and ground state.", "The ground state leaves out spin–orbit coupling, which may narrow its gap.", "r²SCAN+U can choose the wrong magnetic order, or give one to a crystal that really has none."], "caution": "The crystal's structure or ground state is in some doubt; see the notes after the results.", "structure": {"cell": {"a": 5.079, "c": 5.667}, "sites": [["Ba", "1a", 0, 0, 0], ["Co", "1d", "1/3", "2/3", 0.5], ["Ir", "1f", "2/3", "1/3", 0.5], ["O", "6l", 0.0044, 0.397, 0.6874]], "relaxed_in": "r²SCAN+U (U = 2.3 eV on Co)", "starting_structure": "a calculated one from the Alexandria database"}, "ground_state": {"method": "r²SCAN+U", "program": "dft", "energy_above_hull_meV_per_atom": 40, "magnetic_order": "antiferromagnetic"}, "notes_on_the_results": {"notes": ["The spectrum isn't settled, since with the k-points and the smearing of the runs for the forces, and no atom moved, a moment ended 0.6 μB from its value in the relaxed crystal.", "The remaining notes are on the crystal's structure and ground state.", "In its magnetic order, a distortion strains the crystal by up to 0.6% and shifts atoms by up to 0.01 Å, which is averaged out in the structure that is given.", "Where a spin is spread over several atoms, as here, the gap in r²SCAN+U was mostly from a tenth to nearly all of HSE06's in our tests."]}, "run_times": {"this_calculation": ["r²SCAN+U single point (18 atoms, 240 k-points, spin-polarised): 1.8 min on 16 vCPUs (AMD EPYC)."]}}